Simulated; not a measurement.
{"formula": "NaNbOCl4", "space_group": "C2", "property": "electric field gradients and quadrupole couplings", "method": {"name": "r²SCAN+rVV10", "program": "dft", "known_error": "In our tests on 74 crystals, 83 quadrupole couplings of various elements lay typically 10% from the measured ones, and within 25% four times in five, though small ones can be far off."}, "notes": ["The gradients are for atoms at rest. Vzz is the tensor's principal value of largest size. A coupling is the size of eQVzz/h, for the isotope's tabulated quadrupole moment Q (Stone, IAEA, INDC(NDS)-0833, 2021). A site's number counts its element's sites in the structure's order.", "The remaining notes are on the crystal's structure and ground state.", "The gap of a halide in r²SCAN+rVV10 is typically 25 to 35% too narrow, by our tests."], "values": {"sites": {"Na": {"Vzz_1e21_V_per_m2": 0.5, "asymmetry": 0.45, "isotope": "23Na", "quadrupole_coupling_size_MHz": 1.25, "highest_NQR_line_MHz": 0.648}, "Nb": {"Vzz_1e21_V_per_m2": -15.7, "asymmetry": 0.28, "isotope": "93Nb", "quadrupole_coupling_size_MHz": 122, "highest_NQR_line_MHz": 20.2}, "O": {"Vzz_1e21_V_per_m2": -1.88, "asymmetry": 0.52, "isotope": "17O", "quadrupole_coupling_size_MHz": 1.16, "highest_NQR_line_MHz": 0.332}, "Cl1": {"Vzz_1e21_V_per_m2": 7.72, "asymmetry": 0.23, "Vzz_axis": "towards a neighbouring Nb", "isotope": "35Cl", "quadrupole_coupling_size_MHz": 15.3, "highest_NQR_line_MHz": 7.69}, "Cl2": {"Vzz_1e21_V_per_m2": 7.24, "asymmetry": 0.51, "Vzz_axis": "towards a neighbouring Nb", "isotope": "35Cl", "quadrupole_coupling_size_MHz": 14.3, "highest_NQR_line_MHz": 7.46}}}, "structure": {"cell": {"a": 12.46, "b": 3.919, "c": 6.828, "beta": 108.29}, "sites": [["Na", "2a", 0, 0, 0], ["Nb", "2b", 0, 0.547, 0.5], ["O", "2b", 0, 0.9985, 0.5], ["Cl", "4c", 0.1295, 0.4908, 0.3038], ["Cl", "4c", 0.1494, 0.4821, 0.815]], "relaxed_in": "r²SCAN+rVV10", "starting_structure": "a calculated one, made by putting other elements into a structure from the Materials Project or the Crystallography Open Database and relaxing it with the learned potential PET-OMat"}, "ground_state": {"method": "r²SCAN+rVV10", "program": "dft", "energy_above_hull_meV_per_atom": 18, "magnetic_order": "none"}, "notes_on_the_results": {"notes": ["By Löwdin's projections, Cl1's p orbital along the axis of Vzz holds 1.71 electrons, and the two across it 1.87 each on average; Cl2's p orbital along the axis of Vzz holds 1.71 electrons, and the two across it 1.85 each on average. These counts move charge from anions to cations, so they compare only between sites with like neighbours, and to about 0.03 electron. In our tests an imbalance of under 0.2 electron followed the gradient poorly."]}, "run_times": {"this_property": ["r²SCAN+rVV10 single point with electric field gradients (7 atoms, 240 k-points): 28 s on 4 vCPUs (Intel Xeon).", "r²SCAN+rVV10 single point (7 atoms, 240 k-points): 32 s on 4 vCPUs (Intel Xeon).", "Together these used 4.0 vCPU-minutes."]}}